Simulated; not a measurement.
{"formula": "Sb4As3", "space_group": "R-3m", "property": "relaxed structure and formation energy", "method": {"name": "r²SCAN+rVV10", "program": "dft", "known_error": "On layered crystals in our tests, it missed measured formation enthalpies by 0.08 eV per atom and volumes by 1.9% on average. Its competing phases and elements may have used any of our builds. Put on one zero, their energies agreed within 0.13 meV per atom in nine of ten, but about one magnetic run in fifty ended in another state."}, "notes": ["The values with spin–orbit coupling rest on a further run, with no atom moved. All the others leave it out.", "The hull is built from a list of measured and predicted phases of these elements, in the same method. Most of those were relaxed by a learned potential and then loosely by DFT, which in a few left the potential's cell as it was.", "The states at the Fermi level are averaged over about 0.1 eV.", "A label such as Sb1 counts that element's sites, in the structure's order.", "The formation energy is relative to rhombohedral Sb and grey As.", "Our list of phases has no other structure of this formula, so none was compared."], "values": {"formation_energy_eV_per_atom": 0.009, "energy_above_hull_meV_per_atom": 18, "cohesive_energy_eV_per_atom": 2.9, "band_gap_eV": 0.0, "states_at_fermi_level_per_eV_per_atom": 0.11, "unenhanced_sommerfeld_coefficient_mJ_per_K2_per_mol_of_atoms": 0.26, "density_g_per_cm3": 6.33, "volume_Å3_per_atom": 26.67, "magnetic_order": "none", "formation_energy_with_spin_orbit_eV_per_atom": 0.011, "band_gap_with_spin_orbit_eV": 0.0, "states_at_fermi_level_with_spin_orbit_per_eV_per_atom": 0.1, "dimensions_of_bonding": 2, "is_polar": false, "nearest_neighbours_Å": {"Sb–As": 2.73, "Sb–Sb": 2.86}, "neighbours": {"Sb1 and Sb3": "6 As (3 at 2.73 and 3 at 3.24 to 3.27 Å)", "Sb2": "6 Sb (3 at 2.86 and 3 at 3.39 Å) [octahedron, uneven bonds, angles 74 to 97°]", "Sb4": "3 As at 2.73 Å and 3 Sb at 3.39 Å", "As1 and As3": "6 Sb (3 at 2.73 and 3 at 3.24 to 3.27 Å)", "As2": "3 Sb at 2.73 Å"}, "lowest_mixture_of_other_formulas": [{"formula": "SbAs", "space_group": "R3m", "share_of_atoms": 0.857, "formation_energy_eV_per_atom": -0.011, "structure_is_from": "the Materials Project"}, {"formula": "Sb", "share_of_atoms": 0.143}], "energy_above_that_mixture_meV_per_atom": 18}, "structure": {"cell": {"a": 4.092, "c": 77.257}, "sites": [["Sb", "6c", 0, 0, 0.0316], ["Sb", "6c", 0, 0, 0.1771], ["Sb", "6c", 0, 0, 0.2549], ["Sb", "6c", 0, 0, 0.4581], ["As", "6c", 0, 0, 0.1071], ["As", "6c", 0, 0, 0.3194], ["As", "6c", 0, 0, 0.3941]], "relaxed_in": "r²SCAN+rVV10", "before_relaxation": {"source": "a calculated one, made by putting other elements into a structure from the Materials Project or the Crystallography Open Database and relaxing it with the learned potential PET-OMat", "space_group": "R-3m", "cell": {"a": 4.151, "c": 77.361}, "sites": [["Sb", "6c", 0, 0, 0.0315], ["Sb", "6c", 0, 0, 0.1771], ["Sb", "6c", 0, 0, 0.2549], ["Sb", "6c", 0, 0, 0.4582], ["As", "6c", 0, 0, 0.1072], ["As", "6c", 0, 0, 0.3197], ["As", "6c", 0, 0, 0.394]]}}, "notes_on_the_results": {"notes": ["DFT reaches this structure both by itself and after a learned potential has taken the relaxation's first steps. No distortion of lower symmetry was looked for, except any that an order of spins or orbitals brings, so the crystal may be unstable against one.", "Through its 6 As, Sb1 shares edges with 9 Sb, and corners with 3 Sb (Sb–As–Sb 166°). Through its 6 As, Sb3 shares edges with 12 Sb, and corners with 6 Sb (Sb–As–Sb 166 to 167°). Through its 3 As, Sb4 shares edges with 3 Sb, and corners with 9 Sb (Sb–As–Sb 97 to 167°).", "The strongest bonds, judged by their lengths, form layers, and the shortest contact between those is As–As at 3.19 Å.", "No moments survive from a start with parallel spins.", "It has no gap, as the valence and conduction bands overlap, by at least 0.43 eV.", "With spin–orbit coupling it has no gap, as the valence and conduction bands overlap by at least 0.37 eV. Without it there is none, as they overlap by at least 0.43 eV. The two overlaps come from different k-points, so a change in them needn't all be the coupling's."]}, "run_times": {"relaxation_and_ground_state": ["The learned potential PET-MAD, first guess at the structure, which DFT may not use (14 atoms): 14 s on 4 vCPUs (AMD EPYC).", "r²SCAN+rVV10 single point, 3 runs (14 atoms): from 13 s (100 k-points, light settings) to 18 s (49 k-points, spin-polarised) on 4 vCPUs (AMD EPYC), summing to 46 s.", "r²SCAN+rVV10 single point (14 atoms, 100 k-points, spin-polarised, light settings): 7 s on 16 vCPUs (AMD EPYC).", "r²SCAN+rVV10 relaxation, 4 runs (14 atoms): from 10 s (49 k-points, 6 steps) to 20 s (361 k-points, 6 steps) on 16 vCPUs (AMD EPYC), summing to 58 s.", "r²SCAN+rVV10 single point with band energies, 4 runs (14 atoms, 169 k-points): from 11 s (bands at 27 k-points) to 36 s (bands at 267 k-points) on 16 vCPUs (AMD EPYC), summing to 75 s.", "r²SCAN+rVV10 single point with density of states (14 atoms, 49 k-points, 392-point k-mesh for the density of states): 17 s on 16 vCPUs (AMD EPYC).", "r²SCAN+rVV10+SOC single point with density of states (14 atoms, 49 k-points, 392-point k-mesh for the density of states): 2.6 min on 16 vCPUs (AMD EPYC).", "r²SCAN+rVV10+SOC single point with band energies (14 atoms, 49 k-points, bands at 11 k-points): 13 s on 16 vCPUs (AMD EPYC).", "Together these used 91 vCPU-minutes."]}}